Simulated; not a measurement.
{"formula": "KHg2PdF8", "space_group": "P-1", "property": "relaxed structure and formation energy", "method": {"name": "r²SCAN", "program": "dft", "known_error": "On oxides and halides in our tests, it missed measured formation enthalpies by 0.07 eV per atom and volumes by 1% on average. Its competing phases and elements may have used any of our builds. Put on one zero, their energies agreed within 0.13 meV per atom in nine of ten, but about one magnetic run in fifty ended in another state."}, "notes": ["The values with spin–orbit coupling rest on a further run, with no atom moved and the spins started along c. All the others leave it out.", "The hull is built from a list of measured and predicted phases of these elements, in the same method. Most of those were relaxed by a learned potential and then loosely by DFT, which in a few left the potential's cell as it was.", "In our tests the cohesive energies of 22 transition metals missed by 0.4 eV per atom on average, and a compound carries its elements' errors in proportion.", "A label such as F1 counts that element's sites, in the structure's order.", "The formation energy is relative to bcc K, solid Hg, fcc Pd (ferromagnetic in r²SCAN, unlike the real metal; the moments lower that metal by about 10 meV per Pd atom) and F₂ molecules.", "Our list of phases has no other structure of this formula, so none was compared.", "Its gap is called direct or indirect in the zone of the magnetic cell, which is twice as large as the crystal's primitive cell and folds its bands.", "r²SCAN can choose the wrong magnetic order, or give one to a crystal that really has none."], "caution": "Some of these results are doubtful; see the notes after them.", "structure": {"cell": {"a": 4.594, "b": 5.461, "c": 7.455, "alpha": 95.16, "beta": 89.78, "gamma": 93.83}, "sites": [["K", "1a", 0, 0, 0], ["Hg", "2i", 0.4715, 0.4869, 0.7423], ["Pd", "1b", 0, 0, 0.5], ["F", "2i", 0.0725, 0.7611, 0.2917], ["F", "2i", 0.069, 0.7671, 0.6774], ["F", "2i", 0.4156, 0.2357, 0.5165], ["F", "2i", 0.4977, 0.2622, 0.0352]], "relaxed_in": "r²SCAN", "before_relaxation": {"source": "a calculated one from the Alexandria database", "space_group": "P-1", "cell": {"a": 4.86, "b": 5.554, "c": 7.512, "alpha": 95.55, "beta": 91.17, "gamma": 91.46}, "sites": [["K", "1a", 0, 0, 0], ["Hg", "2i", 0.4723, 0.4834, 0.7438], ["Pd", "1b", 0, 0, 0.5], ["F", "2i", 0.0958, 0.7618, 0.2935], ["F", "2i", 0.1133, 0.7839, 0.6822], ["F", "2i", 0.3785, 0.244, 0.5103], ["F", "2i", 0.4592, 0.2641, 0.0299]]}}, "values": {"formation_energy_eV_per_atom": -1.8, "energy_above_hull_meV_per_atom": 59, "cohesive_energy_eV_per_atom": 2.88, "band_gap_eV": 1.65, "gap_is_direct": false, "least_direct_gap_eV": 1.7, "density_g_per_cm3": 6.24, "volume_Å3_per_atom": 15.49, "magnetic_order": "antiferromagnetic", "kind_of_order_is_decided_in_this_method": true, "net_moment_μB_per_formula_unit": 0.0, "formation_energy_with_spin_orbit_eV_per_atom": -1.795, "band_gap_with_spin_orbit_eV": 1.61, "dimensions_of_bonding": 3, "is_polar": false, "nearest_neighbours_Å": {"Pd–F": 1.96, "Hg–F": 2.05, "K–F": 2.62}, "neighbours": {"K": "8 F at 2.62 to 2.80 Å [distorted KF₈ cube]", "Hg": "7 F (2 at 2.05 to 2.08 and 5 at 2.55 to 2.76 Å, the nearest two 177° apart) [1 more F at 3.11 Å]", "Pd": "6 F (2 at 1.96, 2 at 1.98 and 2 at 2.23 Å)", "F1": "1 Pd at 1.98 Å, 2 Hg at 2.57 and 2.76 Å and 1 K at 2.67 Å", "F2": "1 Pd at 1.96 Å, 1 Hg at 2.55 Å and 1 K at 2.65 Å", "F3": "2 Hg at 2.08 and 2.59 Å and 1 Pd at 2.23 Å", "F4": "2 Hg at 2.05 and 2.61 Å and 2 K at 2.62 and 2.80 Å"}, "shortest_distances_of_other_pairs_Å": {"Hg–Hg": 3.64, "Hg–Pd": 3.66, "K–Pd": 3.73, "K–Hg": 3.95}, "lowest_mixture_of_other_formulas": [{"formula": "HgF2", "space_group": "Fm-3m", "share_of_atoms": 0.5, "formation_energy_eV_per_atom": -1.614, "structure_is_from": "the Materials Project"}, {"formula": "K2PdF6", "space_group": "P-3m1", "share_of_atoms": 0.375, "formation_energy_eV_per_atom": -2.335, "structure_is_from": "the Materials Project"}, {"formula": "PdF2", "space_group": "Pa-3", "share_of_atoms": 0.125, "formation_energy_eV_per_atom": -1.412, "structure_is_from": "the Materials Project"}], "energy_above_that_mixture_meV_per_atom": 59}, "notes_on_the_results": {"notes": ["DFT reaches this structure both by itself and after a learned potential has taken the relaxation's first steps. No distortion of lower symmetry was looked for, except any that an order of spins or orbitals brings, so the crystal may be unstable against one.", "The lowest orders that were compared lie within 1 meV per magnetic atom of each other, so in this method the crystal would order only below about 10 K, if at all, unless other pairs of spins couple more strongly.", "Through its 7 F, Hg shares edges with 2 Hg and 1 Pd, and corners with 2 Hg and 3 Pd. Through its 6 F, Pd shares edges with 2 Hg, and corners with 6 Hg. That count leaves out K.", "The PdF₂ in the mixture lies 2 meV per atom below its usual form, which is in space group P4_2/mnm (COD 2310524).", "Without a U, the gap in r²SCAN of a compound with moments on an open d shell can be several times too narrow."]}, "run_times": {"relaxation_and_ground_state": ["The learned potential PET-MAD, first guess at the structure, which DFT may not use (12 atoms): 12 s on 4 vCPUs (Intel Xeon).", "r²SCAN single point, 9 runs (12 atoms): from 13 s (36 k-points, light settings) to 41 s (60 k-points, spin-polarised) on 4 vCPUs (Intel Xeon), summing to 3.1 min.", "r²SCAN single point, 10 runs (spin-polarised): from 6 s (24 atoms, 18 k-points, light settings) to 44 s (24 atoms, 120 k-points) on 16 vCPUs, summing to 3.0 min.", "r²SCAN relaxation, 3 runs (12 atoms, spin-polarised): from 7 s (36 k-points, 2 steps) to 27 s (60 k-points, 8 steps) on 16 vCPUs (Intel Xeon), summing to 51 s.", "r²SCAN single point with band energies, 3 runs (24 atoms, spin-polarised): from 17 s (16 k-points, bands at 15 k-points) to 84 s (120 k-points, bands at 109 k-points) on 16 vCPUs (Intel Xeon), summing to 2.5 min.", "r²SCAN+SOC single point with band energies (24 atoms, 16 k-points, bands at 15 k-points): 65 s on 16 vCPUs (Intel Xeon).", "Together these used 2.2 vCPU-hours."]}}